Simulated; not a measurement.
{"formula": "Rb2PbHfS4", "space_group": "C2/c", "property": "electric field gradients and quadrupole couplings", "method": {"name": "r²SCAN+rVV10", "program": "dft", "known_error": "In our tests on 74 crystals, 83 quadrupole couplings of various elements lay typically 10% from the measured ones, and within 25% four times in five, though small ones can be far off."}, "notes": ["The gradients are for atoms at rest. Vzz is the tensor's principal value of largest size. A coupling is the size of eQVzz/h, for the isotope's tabulated quadrupole moment Q (Stone, IAEA, INDC(NDS)-0833, 2021). A site's number counts its element's sites in the structure's order.", "Spin–orbit coupling is left out, which can move the gradients at and beside Pb and Hf. In our tests it moved some heavy elements' by next to nothing, and Bi's in Bi₂Se₃ by over half.", "We haven't compared a gradient at Pb with measurement, so the known error doesn't cover it.", "The remaining notes are on the crystal's structure and ground state.", "The gap in r²SCAN+rVV10 is typically 20 to 30% too narrow, by our tests."], "caution": "Some of these results are doubtful; see the notes after them.", "structure": {"cell": {"a": 15.763, "b": 8.295, "c": 6.852, "beta": 108.71}, "sites": [["Rb", "8f", 0.245, 0.1165, 0.2141], ["Pb", "4e", 0, 0.8749, 0.25], ["Hf", "4e", 0, 0.3743, 0.25], ["S", "8f", 0.0925, 0.3969, 0.9999], ["S", "8f", 0.1028, 0.1637, 0.4614]], "relaxed_in": "r²SCAN+rVV10", "starting_structure": "a guess, made by putting other elements into another crystal's structure, and relaxing or resizing it with learned potentials"}, "values": {"sites": {"Rb": {"Vzz_1e21_V_per_m2": -6.05, "asymmetry": 0.8, "Vzz_axis": "at 39° to its shortest bond (to S)", "isotope": "87Rb", "quadrupole_coupling_size_MHz": 19.5, "highest_NQR_line_MHz": 10.7}, "Pb": {"Vzz_1e21_V_per_m2": 2.94, "asymmetry": 0.49}, "Hf": {"Vzz_1e21_V_per_m2": 2.65, "asymmetry": 0.22, "isotope": "177Hf", "quadrupole_coupling_size_MHz": 216, "highest_NQR_line_MHz": 46.1}, "S1": {"Vzz_1e21_V_per_m2": 2.17, "asymmetry": 0.78, "isotope": "33S", "quadrupole_coupling_size_MHz": 3.64, "highest_NQR_line_MHz": 2.0}, "S2": {"Vzz_1e21_V_per_m2": -2.39, "asymmetry": 0.94, "isotope": "33S", "quadrupole_coupling_size_MHz": 4.01, "highest_NQR_line_MHz": 2.28}}}, "ground_state": {"method": "r²SCAN+rVV10", "program": "dft", "energy_above_hull_meV_per_atom": 0, "magnetic_order": "none"}, "notes_on_the_results": {"notes": ["Where the asymmetry is near 1, Vzz's sign and axis say little."]}, "run_times": {"this_property": ["r²SCAN+rVV10 single point with electric field gradients (16 atoms, 120 k-points): 15 s on 16 vCPUs (Intel Xeon)."]}}